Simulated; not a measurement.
{"formula": "Ba4InIrO8", "space_group": "Cmmm", "property": "a calculation that gave no result", "of": {"calculation": "magnetocrystalline anisotropy", "settings": {"functional": "r2SCAN", "self-consistent": false}}, "method": {"name": "magnetocrystalline anisotropy, for the crystal as relaxed in r²SCAN", "program": "dft"}, "notes": ["The remaining notes are on the crystal's structure and ground state.", "The magnetic orders were compared without spin–orbit coupling, which is strong on Ir, and can change which is lowest.", "r²SCAN can choose the wrong magnetic order, or give one to a crystal that really has none."], "caution": "The crystal's structure or ground state is in some doubt; see the notes after the results.", "structure": {"cell": {"a": 5.904, "b": 13.144, "c": 5.906}, "sites": [["Ba", "4i", 0, 0.3572, 0], ["Ba", "4j", 0, 0.1421, 0.5], ["In", "2a", 0, 0, 0], ["Ir", "2c", 0.5, 0, 0.5], ["O", "4i", 0, 0.1606, 0], ["O", "4j", 0, 0.3515, 0.5], ["O", "8o", 0.2582, 0, 0.2645]], "relaxed_in": "r²SCAN", "starting_structure": "a guess, made by putting other elements into another crystal's structure, and relaxing or resizing it with learned potentials"}, "ground_state": {"method": "r²SCAN", "program": "dft", "energy_above_hull_meV_per_atom": 0, "magnetic_order": "antiferromagnetic"}, "notes_on_the_results": {"notes": ["The anisotropy is not settled, since second variation couldn't be solved, and self-consistent runs alone aren't made for an order of so low a symmetry. The finest k-mesh has 36 points, with a smearing of 0.05 eV.", "The remaining notes are on the crystal's structure and ground state.", "Without a U, the gap in r²SCAN of a compound with moments on an open d shell can be several times too narrow.", "By the formula's charges, its Ir has four 5d electrons, and in an octahedron spin–orbit coupling usually leaves such an ion with no moment (J = 0). So the real crystal may well have no moments on Ir, and no order of them. In our tests K₂OsBr₆ and Ba₂YIrO₆ kept their moments even with the coupling, though both are really non-magnetic (Warzanowski et al., doi:10.1103/PhysRevB.108.125120, 2023; and Hammerath et al., arXiv:1707.06027, 2017)."]}, "run_times": {"this_calculation": ["r²SCAN single point with force-theorem magnetic anisotropy, stopped by an error (28 atoms, 36 k-points, spin-polarised): 55 s on 16 vCPUs (AMD EPYC).", "r²SCAN single point (28 atoms, 36 k-points, spin-polarised): 46 s on 16 vCPUs (Intel Xeon).", "pymatgen, Ewald sums of magnetic dipoles: 1 s on 4 vCPUs (AMD EPYC).", "Together these used 27 vCPU-minutes."]}}